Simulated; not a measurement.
{"property": "binding energies and charge levels of a defect pair", "host": "α-Al₂O₃", "formula": "Al2O3", "space_group": "R-3c", "defect": "Zr on a site of Al next to Zr on a site of Al", "symbol": "Zr_Al–Zr_Al", "method": "The defects' values and the gaps are calculated by DFT, and not measured. The main ones are the hybrid HSE06's, with PBE0's and r²SCAN's beside them where those were obtained. The program is the DFT code, a plane-wave PAW code, at 420 eV, with one mean-value k-point in each supercell. In every functional the cell is held at r²SCAN's lattice, and the host's sites and the distances between them are r²SCAN's. At each charge r²SCAN relaxed many starts in the small cell (sites, bonds made or broken, spins and random moves), and the best of those in the main cell. HSE06 then relaxed the best few at the charges that might be stable, with further starts where a carrier might settle on one atom. PBE0, whose gap is wider, relaxed HSE06's lowest states again. Charged cells have Kumagai and Oba's correction (Phys. Rev. B 89, 195205), by our own code, with the static permittivity. Band edges are the perfect crystal's in the same functional, a hybrid's from a coarse mesh plus r²SCAN's change to a fine one, and they aren't shifted to the measured gap. As a check of the size, r²SCAN's lowest structures were relaxed again in the large cell. There is no spin–orbit coupling, dispersion term or vibrational energy. Each run's spin is collinear and fixed. Open shells with no net spin were tried only on dangling bonds in a covalent crystal, or where some moments had turned over by themselves. Holes on separate anions were mostly tried only with parallel spins, so their net spin is undecided.", "known_error": "Against 60 measured levels of pairs, most of them in Si and none a deep one in an oxide, this method's HSE06 missed by 0.09 eV on average and by at most 0.42, so close levels or spins may be in the wrong order, and 14 of the 60 came out metastable or at or beyond a band's edge. Against 18 measured binding energies HSE06 missed by 0.21 eV on average and by at most 0.74, nearly always binding too strongly. Other functionals' values weren't checked against measurements. Levels in wide-gap oxides and nitrides are probably less sure, since they move with the share of exact exchange. The large cell moved about 95% of r²SCAN's levels and bindings by 0.09 eV or less, though it tends to move a layered host's further. Searching 61 defects again, with three times the random moves, found a lower state in HSE06 for 5 of them, by 0.2 to 0.5 eV, and at 7 of 183 stable charges.", "definitions": "The two parts are nearest neighbours of their kinds of site, and an interstitial lies beside its partner or on an atom beside it. A binding energy is the separate parts' energy less the pair's, so it's positive where they attract. At a fixed charge the parts share it in the cheapest way that their counted states allow, which may leave a hole (h⁺) or an electron (e⁻) to the crystal. At a given Fermi level each has its own stable charge, and electrons come and go at that level. A neutral defect is the lowest of its neutral state and its charged ones with their carriers given to the crystal, at the band's edge or self-trapped. Each charge has the lowest sites, shape and spin that were found for it, so a level may join states on unlike sites. Levels are thermodynamic. Stable charges, structures and unlabelled values are HSE06's. A level at or just beyond an edge is of a localised state, and may lie inside the real gap, above all where HSE06's is too narrow. Another functional's values are for the same charges, from its own valence band, and may lie outside its own gap. They're left out where no such state was obtained in it, or its lowest isn't counted. A state isn't counted if a carrier has over 30% of its weight spread on the far half of the atoms, so shallow, hydrogen-like levels are missing, and such a donor or acceptor shows as charged across the gap. Nor is one in which the host breaks down at an extreme charge, by joining its anions with more holes than the parts bring or by further atoms leaving their sites, though most that have a milder charge's shape do count, as do most pairs with v_O at +2. Such states weren't searched in full. A state's energy is its cell's less the perfect cell's, with its electrons exchanged at the valence band's top and no reservoir for its atoms. Its nearest atoms are in Å from its middle. An atom's moment is the spin in its share of the cell, which can be a neighbour's dangling bond's. A small v is a vacancy.", "notes_with_values_in_HSE06_unless_they_name_another_method": ["Some of these results are doubtful; see the notes after them."], "band_gap_eV": {"HSE06": 8.11, "PBE0": 8.86, "r2SCAN": 7.14}, "binding_energies": {"at_fixed_charge": [{"reaction": "Zr_Al(+1) + Zr_Al(+1) → Zr_Al–Zr_Al(+2)", "binding_eV": {"HSE06": -0.31, "PBE0": -0.31, "r2SCAN": -0.29, "r2SCAN_in_the_large_cell": -0.24}}, {"reaction": "Zr_Al(0) + Zr_Al(+1) → Zr_Al–Zr_Al(+1)", "binding_eV": {"HSE06": 0.91, "PBE0": 0.9, "r2SCAN": 1.04, "r2SCAN_in_the_large_cell": 1.09}}, {"reaction": "Zr_Al(0) + Zr_Al(0) → Zr_Al–Zr_Al(0)", "binding_eV": {"HSE06": 1.5, "PBE0": 1.48, "r2SCAN": 1.67, "r2SCAN_in_the_large_cell": 1.72}}, {"reaction": "Zr_Al(-1) + Zr_Al(0) → Zr_Al–Zr_Al(-1)", "binding_eV": {"HSE06": 2.29, "PBE0": 2.27, "r2SCAN": 2.45, "r2SCAN_in_the_large_cell": 2.48}}, {"reaction": "Zr_Al(-1) + Zr_Al(-1) → Zr_Al–Zr_Al(-2)", "binding_eV": {"HSE06": 1.93, "PBE0": 1.91, "r2SCAN": 2.06, "r2SCAN_in_the_large_cell": 2.09}}], "by_fermi_level_in_HSE06": [{"fermi_level": "the valence band's top", "reaction": "Zr_Al(+1) + Zr_Al(+1) → Zr_Al–Zr_Al(+2)", "binding_eV": {"HSE06": -0.31}}, {"fermi_level": "mid-gap", "reaction": "Zr_Al(+1) + Zr_Al(+1) → Zr_Al–Zr_Al(+2)", "binding_eV": {"HSE06": -0.31}}, {"fermi_level": "the conduction band's bottom", "reaction": "Zr_Al(-1) + Zr_Al(-1) → Zr_Al–Zr_Al(-2)", "binding_eV": {"HSE06": 1.93}}], "between_neutral_defects_in_HSE06": {"binding_eV": {"HSE06": 1.5}, "with_their_carriers_in_the_crystal": []}, "further_apart_in_r2SCAN": {"charge": 2, "about": "Some pairings beyond nearest neighbours, on the nearest pair's kinds of site, each relaxed once at its spin, with no search. A negative energy means that it's bound more strongly.", "pairings": [{"sites_apart_Å": 3.85, "energy_above_the_nearest_pair_eV": {"r2SCAN": 0.24}}]}}, "stable_charges_in_HSE06": [2, 1, 0, -1, -2], "charge_transition_levels": [{"transition": "(+2/+1)", "above_valence_band_eV": {"HSE06": 4.91, "PBE0": 5.31, "r2SCAN": 4.08, "r2SCAN_in_the_large_cell": 4.08}, "below_conduction_band_in_HSE06_eV": 3.19}, {"transition": "(+1/0)", "above_valence_band_eV": {"HSE06": 5.55, "PBE0": 5.95, "r2SCAN": 4.79, "r2SCAN_in_the_large_cell": 4.78}, "below_conduction_band_in_HSE06_eV": 2.56}, {"transition": "(0/-1)", "above_valence_band_eV": {"HSE06": 6.58, "PBE0": 6.98, "r2SCAN": 5.79, "r2SCAN_in_the_large_cell": 5.8}, "below_conduction_band_in_HSE06_eV": 1.52}, {"transition": "(-1/-2)", "above_valence_band_eV": {"HSE06": 7.74, "PBE0": 8.13, "r2SCAN": 6.96, "r2SCAN_in_the_large_cell": 6.95}, "below_conduction_band_in_HSE06_eV": 0.37}], "parts_alone": {"Zr_Al": {"stable_charges_in_HSE06": [1, 0, -1], "charge_transition_levels": [{"transition": "(+1/0)", "above_valence_band_eV": {"HSE06": 6.14, "PBE0": 6.52, "r2SCAN": 5.41, "r2SCAN_in_the_large_cell": 5.41}, "below_conduction_band_in_HSE06_eV": 1.97}, {"transition": "(0/-1)", "above_valence_band_eV": {"HSE06": 7.37, "PBE0": 7.77, "r2SCAN": 6.57, "r2SCAN_in_the_large_cell": 6.56}, "below_conduction_band_in_HSE06_eV": 0.73}]}}, "states": [{"method": "HSE06", "charge": 2, "stable_for_fermi_levels_eV": [0.0, 4.91], "net_spin_μB": 0, "structure": "One Zr lies on a 6-fold site of Al, with 6 O at 1.96 to 2.17 Å. One Zr lies on a 6-fold site of Al, with 6 O at 1.96 to 2.17 Å. Those two atoms are 3.06 Å apart.", "energy_eV": {"HSE06": -7302.212}, "of_which_Kumagai_Oba_correction_eV": 1.262, "nearest_atoms": ["Zr 0.00 0.00 1.53", "Zr 0.00 0.00 -1.53", "O 1.84 -0.10 2.20", "O -1.01 1.55 -2.19", "O 1.84 0.10 -2.19", "O -1.01 -1.55 2.20", "O -0.84 -1.65 -2.19", "O -0.83 1.65 2.20", "O -1.54 0.00 0.00", "O 0.77 -1.34 0.00", "O 0.77 1.33 0.00"], "next_state_found": {"method": "HSE06", "higher_by_eV": {"HSE06": 0.03}, "net_spin_μB": 0, "structure": "One Zr lies on a 6-fold site of Al, with 6 O at 1.95 to 2.17 Å. One Zr lies on a 6-fold site of Al, with 6 O at 1.97 to 2.14 Å. Those two atoms are 3.59 Å apart."}}, {"method": "HSE06", "charge": 1, "stable_for_fermi_levels_eV": [4.91, 5.55], "net_spin_μB": 1, "structure": "One Zr lies on a 6-fold site of Al, with 6 O at 2.02 to 2.16 Å. One Zr lies on a 6-fold site of Al, with 6 O at 2.02 to 2.16 Å. Those two atoms are 2.76 Å apart. Its largest moments, in μB, are 0.34 on Zr and 0.34 on Zr.", "energy_eV": {"HSE06": -7297.299}, "of_which_Kumagai_Oba_correction_eV": 0.465, "nearest_atoms": ["Zr 0.00 0.00 1.38", "Zr 0.00 0.00 -1.38", "O -1.02 -1.53 2.20", "O -1.02 1.53 -2.20", "O 1.83 -0.12 2.20", "O 1.84 0.12 -2.20", "O -0.82 -1.65 -2.20", "O -0.81 1.65 2.20", "O 0.83 -1.44 0.00", "O -1.67 0.00 0.00", "O 0.83 1.44 0.00"], "next_state_found": {"method": "HSE06", "higher_by_eV": {"HSE06": 0.16}, "net_spin_μB": 1, "structure": "One Zr lies on a 6-fold site of Al, with 6 O at 2.00 to 2.18 Å. One Zr lies on a 6-fold site of Al, with 6 O at 2.00 to 2.18 Å. Those two atoms are 3.04 Å apart. Its largest moments, in μB, are 0.34 on Zr and 0.34 on Zr."}}, {"method": "HSE06", "charge": 0, "stable_for_fermi_levels_eV": [5.55, 6.58], "net_spin_μB": 0, "structure": "One Zr lies on a 6-fold site of Al, with 6 O at 2.07 to 2.16 Å and 1 Zr at 2.59 Å. One Zr lies on a 6-fold site of Al, with 6 O at 2.07 to 2.16 Å and 1 Zr at 2.59 Å. Those two atoms are 2.59 Å apart.", "energy_eV": {"HSE06": -7291.749}, "of_which_Kumagai_Oba_correction_eV": 0, "nearest_atoms": ["Zr 0.00 0.00 1.30", "Zr 0.00 0.00 -1.30", "O 1.86 -0.13 2.20", "O -1.04 -1.54 2.20", "O -0.81 1.67 2.20", "O -0.81 -1.67 -2.20", "O 1.86 0.13 -2.20", "O -1.04 1.54 -2.20", "O 0.86 -1.50 0.00", "O -1.73 0.00 0.00", "O 0.87 1.50 0.00"], "next_state_found": {"method": "HSE06", "higher_by_eV": {"HSE06": 0.05}, "net_spin_μB": 2, "structure": "One Zr lies on a 6-fold site of Al, with 6 O at 2.05 to 2.19 Å and 1 Zr at 2.63 Å. One Zr lies on a 6-fold site of Al, with 6 O at 2.05 to 2.19 Å and 1 Zr at 2.63 Å. Those two atoms are 2.63 Å apart. Its largest moments, in μB, are 0.71 on Zr, 0.71 on Zr, 0.10 on O and 0.10 on O."}}, {"method": "HSE06", "charge": -1, "stable_for_fermi_levels_eV": [6.58, 7.74], "net_spin_μB": 1, "structure": "One Zr lies on a 6-fold site of Al, with 6 O at 2.07 to 2.23 Å and 1 Zr at 2.56 Å. One Zr lies on a 6-fold site of Al, with 6 O at 2.07 to 2.23 Å and 1 Zr at 2.56 Å. Those two atoms are 2.56 Å apart. Its largest moments, in μB, are 0.33 on Zr and 0.33 on Zr.", "energy_eV": {"HSE06": -7285.167}, "of_which_Kumagai_Oba_correction_eV": -0.101, "nearest_atoms": ["Zr 0.02 -1.26 0.23", "Zr -0.02 1.26 -0.23", "O -1.88 1.48 -1.12", "O 1.88 -1.48 1.11", "O 0.89 -0.22 -1.40", "O -0.89 0.22 1.40", "O -1.56 -1.47 -1.21", "O 1.56 1.47 1.21", "O -1.08 -2.87 1.16", "O 1.08 2.87 -1.16", "O 0.83 -2.74 -1.22", "O -0.83 2.74 1.22"]}, {"method": "HSE06", "charge": -2, "stable_for_fermi_levels_eV": [7.74, 8.11], "net_spin_μB": 0, "structure": "One Zr lies on a 6-fold site of Al, with 6 O at 2.10 to 2.26 Å and 1 Zr at 2.48 Å. One Zr lies on a 6-fold site of Al, with 6 O at 2.10 to 2.26 Å and 1 Zr at 2.48 Å. Those two atoms are 2.48 Å apart.", "energy_eV": {"HSE06": -7277.431}, "of_which_Kumagai_Oba_correction_eV": 0.156, "nearest_atoms": ["Zr -0.01 -1.22 0.20", "Zr 0.01 1.22 -0.20", "O 0.90 -0.23 -1.44", "O -0.90 0.23 1.44", "O -1.90 1.51 -1.11", "O 1.90 -1.51 1.11", "O 1.59 1.54 1.27", "O -1.59 -1.54 -1.27", "O -1.09 -2.88 1.17", "O 1.09 2.88 -1.17", "O -0.83 2.75 1.25", "O 0.83 -2.75 -1.24"], "next_state_found": {"method": "HSE06", "higher_by_eV": {"HSE06": 0.48}, "net_spin_μB": 0, "structure": "One Zr lies on a 6-fold site of Al, with 6 O at 2.02 to 2.30 Å. One Zr lies on a 6-fold site of Al, with 6 O at 2.02 to 2.27 Å. Those two atoms are 2.77 Å apart. Of the host's other atoms, these have drawn apart: Al–O from 1.97 to 2.75 Å and Al–O from 1.97 to 2.74 Å."}}, {"method": "HSE06", "charge": -3, "stable_for_fermi_levels_eV": null, "net_spin_μB": 1, "structure": "One Zr lies on a 6-fold site of Al, with 6 O at 2.10 to 2.20 Å and 1 Zr at 2.56 Å. One Zr lies on a 6-fold site of Al, with 6 O at 2.10 to 2.26 Å, 1 Zr at 2.56 Å and 1 Al at 2.65 Å. Those two atoms are 2.56 Å apart. Of the host's other atoms, these have drawn together: Al–Al from 3.85 to 2.63 Å. Of the host's other atoms, these have drawn apart: O–Al from 1.97 to 2.67 Å, O–Al from 1.97 to 2.81 Å and O–Al from 1.97 to 2.92 Å. Its largest moments, in μB, are 0.39 on Zr and 0.28 on Zr.", "energy_eV": {"HSE06": -7269.033}, "of_which_Kumagai_Oba_correction_eV": 0.606}, {"method": "HSE06", "charge": -4, "stable_for_fermi_levels_eV": null, "net_spin_μB": 0, "structure": "One Zr lies on a 6-fold site of Al, with 6 O at 2.11 to 2.28 Å, 1 Zr at 2.51 Å and 3 Al at 2.63 to 2.73 Å. One Zr lies on a 6-fold site of Al, with 6 O at 2.11 to 2.25 Å and 1 Zr at 2.51 Å. Those two atoms are 2.51 Å apart. Of the host's other atoms, these have drawn together: Al–Al from 3.85 to 2.58 Å. Of the host's other atoms, these have drawn apart: Al–O from 1.97 to 2.64 Å, Al–O from 1.97 to 2.78 Å, Al–O from 1.97 to 2.89 Å and Al–O from 1.97 to 2.67 Å.", "energy_eV": {"HSE06": -7260.76}, "of_which_Kumagai_Oba_correction_eV": 1.493}], "search": {"charges_tried": [-4, -3, -2, -1, 0, 1, 2], "r2SCAN_relaxations_in_the_small_cell": 354, "r2SCAN_relaxations_in_the_main_cell": 42, "HSE06_relaxations": 23}, "host_crystal": {"lattice": "relaxed in r²SCAN", "primitive_cell_Å": ["-4.7587 0.0000 0.0000", "2.3794 -4.1212 0.0000", "-2.3794 1.3737 4.3315"], "atoms_Å": ["Al -4.7587 0.0000 1.9243", "Al 0.0000 -2.7474 2.4072", "Al -2.3794 -1.3737 0.2415", "Al -2.3794 -1.3737 4.0901", "O -3.3008 0.0000 3.2487", "O -1.4579 -2.7474 1.0829", "O -3.1083 -2.8586 3.2487", "O -1.6504 0.1112 1.0829", "O -0.7289 -1.2626 3.2487", "O -4.0298 -1.4849 1.0829"], "static_permittivity_in_r2SCAN_xx_yy_zz": [9.3, 9.3, 11.3], "supercells": {"small": {"atoms": 80, "nearest_image_Å": 9.5}, "main": {"atoms": 190, "nearest_image_Å": 12.7, "matrix": [[-2, -3, -1], [0, 2, -1], [3, 0, -1]], "k_point": [0.23, -0.23, -0.25]}, "large": {"atoms": 380, "nearest_image_Å": 16.1}}}, "notes_on_the_results": {"notes_with_values_in_HSE06_unless_they_name_another_method": ["Zr_Al–Zr_Al(0) has another spin within 0.1 eV, so its spin is undecided.", "Zr_Al(-3) has a state in which atoms of the host have left their sites to take the further electrons, which isn't counted. It would lie under the more positive charges for a Fermi level above 8.06 eV.", "Zr_Al(-2) has a state in which atoms of the host have left their sites to take the further electrons, which isn't counted. It would lie under the more positive charges for a Fermi level above 8.03 eV."]}, "run_times": ["search of many r²SCAN relaxations, four at a time, in the small cell, 9 runs (80 atoms): 431 to 1,127 s each on 16 vCPUs (AMD EPYC).", "r²SCAN relaxation, in the main cell, 44 runs: 32 to 198 s each on 8 vCPUs (AMD EPYC, Intel Xeon).", "HSE06 band edges, in the primitive cell (10 atoms): 9 s on 32 vCPUs (AMD EPYC).", "r²SCAN band edges, in the primitive cell, 2 runs (10 atoms): 8 to 29 s each on 32 vCPUs (AMD EPYC).", "HSE06 relaxation, in the main cell, 24 runs: 5 to 16 s each on one H100.", "r²SCAN relaxation, in the large cell: 32 s on 32 vCPUs (AMD EPYC).", "r²SCAN relaxation, in the large cell, 5 runs: 6 to 8 s each on one H100.", "PBE0 relaxation, in the main cell, 6 runs: 5 to 7 s each on one H100.", "PBE0 band edges, in the primitive cell (10 atoms): 10 s on 32 vCPUs (AMD EPYC)."]}